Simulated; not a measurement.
{"formula": "TlCaUBr6", "space_group": "P-31c", "property": "band gap", "method": {"name": "HSE06, without phonons or spin–orbit coupling", "program": "dft", "known_error": "We have no test on such magnets, and in our tests on four magnetic dioxides of actinides HSE06 missed the measured gap by 0.3 eV on average."}, "notes": ["Spin–orbit coupling, which is left out, may narrow this gap.", "In our tests on 202 insulators with thallium, it took 0.15 eV off the gap in the median, and up to 1.0.", "Coordinates of k are in the reciprocal axes of the conventional cell.", "The remaining notes are on the crystal's structure and ground state.", "The ground state's moments on uranium are the spins alone, without the orbital moments that spin–orbit coupling brings. The real moments on uranium, and their order, may be quite different, or they may vanish.", "r²SCAN+U can choose the wrong magnetic order, or give one to a crystal that really has none."], "caution": "The crystal's structure or ground state is in some doubt; see the notes after the results.", "values": {"band_gap_eV": 3.03, "gap_type": "direct", "valence_top_at": "M", "conduction_bottom_at": "M", "least_direct_gap_eV": 3.03, "band_gap_with_spin_orbit_eV": null, "sizes_of_the_largest_moments_within_atomic_spheres_μB": {"U": 2.79}}, "structure": {"cell": {"a": 7.563, "c": 14.051}, "sites": [["Tl", "2b", 0, 0, 0], ["Ca", "2c", "1/3", "2/3", 0.25], ["U", "2d", "2/3", "1/3", 0.25], ["Br", "12i", -0.0029, 0.3658, 0.6324]], "relaxed_in": "r²SCAN+U (U = 1 eV on uranium)", "starting_structure": "a calculated one from the Alexandria database"}, "ground_state": {"method": "r²SCAN+U", "program": "dft", "energy_above_hull_meV_per_atom": 27, "band_gap_eV": 2.39, "band_gap_with_spin_orbit_eV": 1.89, "magnetic_order": "ferromagnetic", "kind_of_order_is_decided_in_this_method": false}, "notes_on_the_results": {"notes": ["Both edges belong to the majority spin.", "The valence bands are as high at a point near k = (0.67, −0.33, 0.23), to within 0.01 eV.", "HSE06 with spin–orbit coupling isn't set up here for magnets. The change that the coupling makes in r²SCAN+U would leave a gap of 2.53 eV, but what it does to this partly filled shell there needn't hold in HSE06.", "The remaining notes are on the crystal's structure and ground state.", "The magnetic order is undecided, since the lowest states are too close to rank with confidence. The spins lie 7.6 Å or more apart and hardly couple, so they would be paramagnetic at all but the lowest temperatures.", "The gap depends on the order: in r²SCAN+U and on the same k-points, another state, with opposed spins and no net moment, has a gap that is 0.07 eV wider."]}, "run_times": {"this_property": ["HSE06 single point with band energies (18 atoms, 12 k-points, bands at 3 k-points, spin-polarised): 5.8 min on 16 vCPUs (Intel Xeon).", "HSE06 single point with band energies (18 atoms, 12 k-points, bands at 3 k-points, spin-polarised): 3.8 min on 32 vCPUs (Intel Xeon).", "PBEsol+U single point, 7 runs (18 atoms, 4 k-points, spin-polarised): 20 s to 5.0 min each on 4 vCPUs (Intel Xeon), summing to 21 min.", "PBEsol+U search for the lowest filling of the orbitals (18 atoms, 4 k-points, spin-polarised, light settings): 10 min on 4 vCPUs (Intel Xeon).", "Together these used 5.6 vCPU-hours."]}}